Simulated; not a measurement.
{"formula": "K4OBr2", "space_group": "I4/mmm", "property": "surface energy and band edges", "of": {"face": "(1 1 0)", "termination": "half a plane of K, with K2OBr2 at 1.80 Å beneath it as cut"}, "method": {"name": "r²SCAN+rVV10 on a slab, with HSE06 for the band edges that are marked so", "program": "dft", "known_error": "In our tests on ten faces, ionisation energies were on average 0.4 eV off in HSE06 and 0.8 in r²SCAN, and up to 1.1 and 1.7 too low (MgO), and seven faces' affinities 0.3 and 0.4 eV off on average, and up to 0.9 and 1.2; the surface energy is untested."}, "notes": ["The cut leaves half of one plane on each side, and a face that ends in a whole plane can have very different values.", "The cut breaks 13.6 K–Br (3.47 to 3.61 Å) and 3.4 K–O (2.55 Å) bonds per nm², for the two new faces together.", "The slab is bare and stoichiometric. A learned potential (PET-OMat) chose its cut and starting positions, from which r²SCAN+rVV10 relaxed it, with its middle held. A reconstruction may have been missed.", "The remaining notes are on the crystal's structure and ground state.", "The gap in r²SCAN+rVV10 is typically 20 to 30% too narrow, by our tests."], "values": {"surface_energy_J_per_m2": 0.29, "ionisation_energy_eV": 1.82, "electron_affinity_eV": 0.51, "ionisation_energy_hse06_eV": 2.46, "electron_affinity_hse06_eV": 0.25, "tensile_surface_stress_averaged_over_directions_N_per_m": 0.1, "outer_atoms_move_out_from_slab_middle_A": {"K": -0.35}}, "structure": {"cell": {"a": 5.092, "c": 16.386}, "sites": [["K", "4c", 0, 0.5, 0], ["K", "4e", 0, 0, 0.1551], ["O", "2a", 0, 0, 0], ["Br", "4e", 0, 0, 0.356]], "relaxed_in": "r²SCAN+rVV10", "starting_structure": "a measured one from the Crystallography Open Database", "slab": {"atoms": 42, "thickness_A": 21.6, "surface_cell": {"a": 7.2, "b": 8.95, "gamma": 113.7}}}, "ground_state": {"method": "r²SCAN+rVV10", "program": "dft", "energy_above_hull_meV_per_atom": 2, "magnetic_order": "none"}, "run_times": {"this_property": ["The learned potential PET-OMat, first guess at the structure, which DFT may not use (7 atoms): 9 s on 4 vCPUs (AMD EPYC).", "The learned potential PET-OMat, screening and relaxations of candidate slabs, 3 runs (at most 128 atoms): from 48 s (1 face) to 5.6 min (14 faces) on 16 vCPUs (AMD EPYC), summing to 7.4 min.", "r²SCAN+rVV10 relaxation in a fixed cell, 6 runs (cell with vacuum): from 7 s (14 atoms, 16 k-points, 3 steps) to 38 s (42 atoms, 4 k-points, 5 steps) on 16 vCPUs, summing to 2.4 min.", "r²SCAN+rVV10 single point, 7 runs: from 7 s (7 atoms, 63 k-points) to 29 s (28 atoms, 4 k-points, cell with vacuum) on 4 vCPUs, summing to 1.7 min.", "r²SCAN+rVV10 single point, 5 runs (cell with vacuum): from 12 s (42 atoms, 4 k-points) to 38 s (70 atoms, 6 k-points) on 16 vCPUs (AMD EPYC), summing to 1.9 min.", "r²SCAN+rVV10 single point with band energies, 3 runs (cell with vacuum): from 13 s (21 atoms, 16 k-points, bands at 17 k-points) to 86 s (70 atoms, 6 k-points, bands at 17 k-points) on 16 vCPUs (AMD EPYC), summing to 2.1 min.", "r²SCAN+rVV10 single point with band energies, 2 runs (7 atoms, bands at 1 k-point): 7 s (64 k-points) and 7 s (32 k-points) on 4 vCPUs (AMD EPYC).", "HSE06 single point, 4 runs: from 7 s (7 atoms, 64 k-points) to 96 s (42 atoms, 4 k-points, cell with vacuum) on 16 vCPUs, summing to 2.5 min.", "Together these used 4.5 vCPU-hours.", "These runs were for 3 cuts of its faces together."]}}